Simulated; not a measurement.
{"formula": "Ti3Pt4As4", "space_group": "I-42m", "property": "electric field gradients and quadrupole couplings", "method": {"name": "r²SCAN", "program": "dft", "known_error": "In our tests on 74 crystals, 83 quadrupole couplings of various elements lay typically 10% from the measured ones, and within 25% four times in five, though small ones can be far off."}, "notes": ["The gradients are for atoms at rest. Vzz is the tensor's principal value of largest size. A coupling is the size of eQVzz/h, for the isotope's tabulated quadrupole moment Q (Stone, IAEA, INDC(NDS)-0833, 2021). A site's number counts its element's sites in the structure's order.", "Spin–orbit coupling is left out, which can move the gradients at and beside Pt. In our tests it moved some heavy elements' by next to nothing, and Bi's in Bi₂Se₃ by over half.", "The remaining notes are on the crystal's structure and ground state.", "With spin–orbit coupling a gap in r²SCAN is usually too narrow, so it needn't be nearer the real one than the gap without."], "values": {"sites": {"Ti1": {"Vzz_1e21_V_per_m2": -1.34, "asymmetry": 0.0, "isotope": "49Ti", "quadrupole_coupling_size_MHz": 8.01, "highest_NQR_line_MHz": 1.72}, "Ti2": {"Vzz_1e21_V_per_m2": 0.143, "asymmetry": 0.0, "isotope": "49Ti", "quadrupole_coupling_size_MHz": 0.854, "highest_NQR_line_MHz": 0.183}, "Pt": {"Vzz_1e21_V_per_m2": null}, "As1": {"Vzz_1e21_V_per_m2": 0.94, "asymmetry": 0.25, "Vzz_axis": "at right angles to c", "isotope": "75As", "quadrupole_coupling_size_MHz": 7.08, "highest_NQR_line_MHz": 3.58}, "As2": {"Vzz_1e21_V_per_m2": -6.21, "asymmetry": 0.71, "Vzz_axis": "at right angles to c", "isotope": "75As", "quadrupole_coupling_size_MHz": 46.7, "highest_NQR_line_MHz": 25.2}}}, "structure": {"cell": {"a": 5.975, "c": 11.645}, "sites": [["Ti", "2a", 0, 0, 0], ["Ti", "4d", 0, 0.5, 0.25], ["Pt", "8i", 0.2378, 0.2378, 0.1302], ["As", "4c", 0, 0.5, 0], ["As", "4e", 0, 0, 0.2624]], "relaxed_in": "r²SCAN", "starting_structure": "a calculated one from the Open Quantum Materials Database"}, "ground_state": {"method": "r²SCAN", "program": "dft", "energy_above_hull_meV_per_atom": 46, "magnetic_order": "none"}, "notes_on_the_results": {"notes": ["In 10²¹ V/m², Vzz comes out as −3.23 (asymmetry 0.01) at Pt. That isn't given as a value, since it's what is left of large parts that cancel, on which our codes have disagreed.", "By Löwdin's projections, As1's p orbital along the axis of Vzz holds 1.30 electrons, and the two across it 1.30 each on average; As2's p orbital along the axis of Vzz holds 1.33 electrons, and the two across it 1.23 each on average. These counts move charge from anions to cations, so they compare only between sites with like neighbours, and to about 0.03 electron. In our tests an imbalance of under 0.2 electron followed the gradient poorly.", "The remaining notes are on the crystal's structure and ground state.", "At its size, the gap in r²SCAN is typically 20 to 40% too narrow, by our tests, and can be under half the real one."]}, "run_times": {"this_property": ["r²SCAN single point with electric field gradients (11 atoms, 200 k-points): 19 s on 4 vCPUs (AMD EPYC).", "r²SCAN single point (11 atoms, 200 k-points): 27 s on 4 vCPUs (AMD EPYC).", "Together these used 3.1 vCPU-minutes."]}}